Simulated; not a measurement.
{"formula": "Ba2AuZn3", "space_group": "Fmmm", "property": "Bader charges", "method": {"name": "r²SCAN, with Bader's analysis of the density", "program": "our DFT code", "known_error": "In our tests on over 100 crystals, our DFT code's and VASP's mean charges of an element differed by 0.01 e in the median, and by about 0.3 e at most, in perchlorates, where our DFT code's match a calculation with all the electrons."}, "notes": ["A Bader charge is not an oxidation state: in a salt it's usually smaller, and in an alloy it also counts how the atoms share the space.", "Our own script averages the atoms' charges, and gives any maximum of the density on a bond between two like atoms of a non-metal or metalloid to those atoms.", "Electrons between the atoms, as in an electride, count as an atom's unless the density has a maximum there.", "The values leave out spin–orbit coupling."], "structure": {"cell": {"a": 9.131, "b": 9.217, "c": 15.984}, "sites": [["Ba", "8f", 0.25, 0.25, 0.25], ["Ba", "8g", 0.2432, 0, 0], ["Au", "8i", 0, 0, 0.1674], ["Zn", "8i", 0, 0, 0.3349], ["Zn", "16m", 0, 0.2472, 0.4173]], "relaxed_in": "r²SCAN", "starting_structure": "a calculated one from the Alexandria database"}, "values": {"mean_charges_e": {"Ba": 1.21, "Au": -1.17, "Zn": -0.42}, "mean_basin_volumes_Å3": {"Ba": 29.0, "Au": 33.6, "Zn": 25.5}}, "ground_state": {"method": "r²SCAN", "program": "our DFT code", "energy_above_hull_meV_per_atom": 33, "magnetic_order": "none"}, "run_times": {"this_property": ["Our DFT code, r²SCAN single point with Bader charges (12 atoms, 256 k-points): 17 s on 16 vCPUs (AMD EPYC)."]}}